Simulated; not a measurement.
{"series": "Core levels after adsorption of compounds of Hf on bare AlN(10-10)", "what_changes": "the ligands", "about": "These values are gathered from the members' own records, and the series may have further members that aren't given here. A pair of members is compared in the methods that have both. The methods disagree on it if two put it in opposite orders, each by more than any stated margin, and it's otherwise too close to tell if one is within that margin. Signs are counted likewise. A percentage is null where the mean size is within the margin. Agreement between methods doesn't show that they're right.", "quantities": [{"quantity": "Hf 4f7/2 binding energy from the clean face's vacuum level, in eV", "methods_and_checks": ["Plane-wave PAW DFT in VASP 6.6.1, as the difference of total energies with and without a core hole, corrected on a surface for the hole's periodic images. Each functional takes the same structure, which r²SCAN+rVV10 in our DFT code relaxed, mostly from a learned potential's proposal. Each element's binding energies are tied to one measured line, so the functionals' agreement on their size shows little, and it's their changes between members that test them. The runs have a frozen core, and on our test molecules r²SCAN's 2p shifts of Al, Si, P and S were on average 6 to 7% larger than all-electron PySCF's, by up to 0.6 eV, and some metals' were off by as large a share or more. A small shift whose initial- and final-state parts nearly cancel can be off by a larger one. A member with unlike atoms of an element gives the sort that its note names. Unless the quantity names an element, that atom can be of another element from one member to the next, as the one that binds comes first. Outside metals each face has its own zero, its vacuum level, so a change of binding energy between faces includes that of their potentials, and spectra wouldn't show it as it stands. Members can differ in their site and coverage, and their own records have the known errors."], "members": [{"member": "HfCl4", "note": "4f7/2 of Hf in HfCl4, bonded to 4 Cl, and to 2 N of the surface; its own record has a doubt; its sort is unchecked against measurements. Its energy was slow to settle, probably as electrons drifted into a level that the hole pulls down, so every functional's value may include some or all of that transfer.", "r²SCAN": 22.35, "HSE06": 22.36, "PBEsol": 21.95}, {"member": "Hf(NMe2)4", "note": "4f7/2 of Hf in Hf(NMe2)4, bonded to 4 N, and to 2 N of the surface; its own record has a doubt; its sort is unchecked against measurements", "r²SCAN": 21.51, "HSE06": 21.5, "PBEsol": 21.17}, {"member": "HfCp(NMe2)3", "note": "4f7/2 of Hf in HfCp(NMe2)3, bonded to 3 N and H, and to 2 N of the surface; its own record has a doubt; its sort is unchecked against measurements", "r²SCAN": 21.5, "HSE06": 21.49, "PBEsol": 21.17}, {"member": "Hf(NEtMe)4", "note": "4f7/2 of Hf in Hf(NEtMe)4, bonded to 4 N, and to 2 N of the surface; its own record has a doubt; its sort is unchecked against measurements", "r²SCAN": 21.62, "HSE06": 21.64, "PBEsol": 21.29}], "agreement": {"margin": 0.1, "all methods": {"on_each_member's_sign": {"agree": 4, "disagree": 0}, "on_each_pair's_order": {"agree": 5, "disagree": 0, "too_close_to_tell": 1}}, "HSE06 against r²SCAN": {"on_each_member's_sign": {"agree": 4, "disagree": 0}, "on_each_pair's_order": {"agree": 5, "disagree": 0, "too_close_to_tell": 1}, "mean_difference": 0.0025, "mean_absolute_difference_as_percent_of_the_mean_size": 0.1, "mean_absolute_difference_in_changes_between_members_as_percent_of_their_mean_size": 4.1}, "PBEsol against r²SCAN": {"on_each_member's_sign": {"agree": 4, "disagree": 0}, "on_each_pair's_order": {"agree": 5, "disagree": 0, "too_close_to_tell": 1}, "mean_difference": -0.35, "mean_absolute_difference_as_percent_of_the_mean_size": 1.6, "mean_absolute_difference_in_changes_between_members_as_percent_of_their_mean_size": 8.3}}}, {"quantity": "shift of the named atom's line from the free molecule's, in eV", "methods_and_checks": ["Plane-wave PAW DFT in VASP 6.6.1, as the difference of total energies with and without a core hole, corrected on a surface for the hole's periodic images. Each functional takes the same structure, which r²SCAN+rVV10 in our DFT code relaxed, mostly from a learned potential's proposal. Each element's binding energies are tied to one measured line, so the functionals' agreement on their size shows little, and it's their changes between members that test them. The runs have a frozen core, and on our test molecules r²SCAN's 2p shifts of Al, Si, P and S were on average 6 to 7% larger than all-electron PySCF's, by up to 0.6 eV, and some metals' were off by as large a share or more. A small shift whose initial- and final-state parts nearly cancel can be off by a larger one. A member with unlike atoms of an element gives the sort that its note names. Unless the quantity names an element, that atom can be of another element from one member to the next, as the one that binds comes first. Outside metals each face has its own zero, its vacuum level, so a change of binding energy between faces includes that of their potentials, and spectra wouldn't show it as it stands. Members can differ in their site and coverage, and their own records have the known errors."], "members": [{"member": "HfCl4", "note": "4f7/2 of Hf in HfCl4, bonded to 4 Cl, and to 2 N of the surface; counted from free HfCl4's Hf bonded to 4 Cl; its own record has a doubt; its sort is unchecked against measurements. Its energy was slow to settle, probably as electrons drifted into a level that the hole pulls down, so every functional's value may include some or all of that transfer.", "r²SCAN": -1.92, "HSE06": -1.91, "PBEsol": -1.94}, {"member": "Hf(NMe2)4", "note": "4f7/2 of Hf in Hf(NMe2)4, bonded to 4 N, and to 2 N of the surface; counted from free Hf(NMe2)4's Hf bonded to 4 N; its own record has a doubt; its sort is unchecked against measurements", "r²SCAN": 1.31, "HSE06": 1.31, "PBEsol": 1.25}, {"member": "HfCp(NMe2)3", "note": "4f7/2 of Hf in HfCp(NMe2)3, bonded to 3 N and H, and to 2 N of the surface; counted from free HfCp(NMe2)3's Hf bonded to 3 N and 5 C; its own record has a doubt; its sort is unchecked against measurements", "r²SCAN": 1.05, "HSE06": 1.11, "PBEsol": 1.0}, {"member": "Hf(NEtMe)4", "note": "4f7/2 of Hf in Hf(NEtMe)4, bonded to 4 N, and to 2 N of the surface; counted from free Hf(NEtMe)4's Hf bonded to 4 N; its own record has a doubt; its sort is unchecked against measurements", "r²SCAN": 1.49, "HSE06": 1.51, "PBEsol": 1.42}], "agreement": {"margin": 0.1, "all methods": {"on_each_member's_sign": {"agree": 4, "disagree": 0}, "on_each_pair's_order": {"agree": 6, "disagree": 0}}, "HSE06 against r²SCAN": {"on_each_member's_sign": {"agree": 4, "disagree": 0}, "on_each_pair's_order": {"agree": 6, "disagree": 0}, "mean_difference": 0.0225, "mean_absolute_difference_as_percent_of_the_mean_size": 1.6, "mean_absolute_difference_in_changes_between_members_as_percent_of_their_mean_size": 1.8}, "PBEsol against r²SCAN": {"on_each_member's_sign": {"agree": 4, "disagree": 0}, "on_each_pair's_order": {"agree": 6, "disagree": 0}, "mean_difference": -0.05, "mean_absolute_difference_as_percent_of_the_mean_size": 3.5, "mean_absolute_difference_in_changes_between_members_as_percent_of_their_mean_size": 1.5}}}, {"quantity": "shift from the substrate's own line, of a surface atom that the species has changed, in eV", "methods_and_checks": ["Plane-wave PAW DFT in VASP 6.6.1, as the difference of total energies with and without a core hole, corrected on a surface for the hole's periodic images. Each functional takes the same structure, which r²SCAN+rVV10 in our DFT code relaxed, mostly from a learned potential's proposal. Each element's binding energies are tied to one measured line, so the functionals' agreement on their size shows little, and it's their changes between members that test them. The runs have a frozen core, and on our test molecules r²SCAN's 2p shifts of Al, Si, P and S were on average 6 to 7% larger than all-electron PySCF's, by up to 0.6 eV, and some metals' were off by as large a share or more. A small shift whose initial- and final-state parts nearly cancel can be off by a larger one. A member with unlike atoms of an element gives the sort that its note names. Unless the quantity names an element, that atom can be of another element from one member to the next, as the one that binds comes first. Outside metals each face has its own zero, its vacuum level, so a change of binding energy between faces includes that of their potentials, and spectra wouldn't show it as it stands. Members can differ in their site and coverage, and their own records have the known errors."], "members": [{"member": "HfCl4", "note": "2p3/2 of surface Al bonded to 3 N, and to Cl of the species; the mean of 2 at 0.56 and 2 at 1.25 in r²SCAN; its sort is unchecked against measurements", "r²SCAN": 0.91, "HSE06": 0.94, "PBEsol": 0.84}, {"member": "Hf(NMe2)4", "note": "2p3/2 of surface Al bonded to 3 N, and to N of the species; the mean of 2 at -0.14 and 1 at 0.57 in r²SCAN; its own record has a doubt; its sort is unchecked against measurements", "r²SCAN": 0.1, "HSE06": 0.12, "PBEsol": 0.09}, {"member": "HfCp(NMe2)3", "note": "2p3/2 of surface Al bonded to 3 N, and to N of the species; its own record has a doubt; its sort is unchecked against measurements", "r²SCAN": 0.53, "HSE06": 0.56, "PBEsol": 0.48}, {"member": "Hf(NEtMe)4", "note": "2p3/2 of surface Al bonded to 3 N, and to N of the species; the mean of 2 at -0.11 and 1 at 0.58 in r²SCAN; its own record has a doubt; its sort is unchecked against measurements", "r²SCAN": 0.12, "HSE06": 0.14, "PBEsol": 0.1}], "agreement": {"margin": 0.1, "all methods": {"on_each_member's_sign": {"agree": 2, "disagree": 0, "too_close_to_tell": 2}, "on_each_pair's_order": {"agree": 5, "disagree": 0, "too_close_to_tell": 1}}, "HSE06 against r²SCAN": {"on_each_member's_sign": {"agree": 3, "disagree": 0, "too_close_to_tell": 1}, "on_each_pair's_order": {"agree": 5, "disagree": 0, "too_close_to_tell": 1}, "mean_difference": 0.025, "mean_absolute_difference_as_percent_of_the_mean_size": 6.0, "mean_absolute_difference_in_changes_between_members_as_percent_of_their_mean_size": 1.4}, "PBEsol against r²SCAN": {"on_each_member's_sign": {"agree": 2, "disagree": 0, "too_close_to_tell": 2}, "on_each_pair's_order": {"agree": 5, "disagree": 0, "too_close_to_tell": 1}, "mean_difference": -0.0375, "mean_absolute_difference_as_percent_of_the_mean_size": 9.0, "mean_absolute_difference_in_changes_between_members_as_percent_of_their_mean_size": 7.4}}}, {"quantity": "N 1s binding energy from the clean face's vacuum level, in eV", "methods_and_checks": ["Plane-wave PAW DFT in VASP 6.6.1, as the difference of total energies with and without a core hole, corrected on a surface for the hole's periodic images. Each functional takes the same structure, which r²SCAN+rVV10 in our DFT code relaxed, mostly from a learned potential's proposal. Each element's binding energies are tied to one measured line, so the functionals' agreement on their size shows little, and it's their changes between members that test them. The runs have a frozen core, and on our test molecules r²SCAN's 2p shifts of Al, Si, P and S were on average 6 to 7% larger than all-electron PySCF's, by up to 0.6 eV, and some metals' were off by as large a share or more. A small shift whose initial- and final-state parts nearly cancel can be off by a larger one. A member with unlike atoms of an element gives the sort that its note names. Unless the quantity names an element, that atom can be of another element from one member to the next, as the one that binds comes first. Outside metals each face has its own zero, its vacuum level, so a change of binding energy between faces includes that of their potentials, and spectra wouldn't show it as it stands. Members can differ in their site and coverage, and their own records have the known errors."], "members": [{"member": "Hf(NMe2)4", "note": "1s of N in Hf(NMe2)4, bonded to 2 C and Hf, and to Al of the surface; its own record has a doubt; its sort is unchecked against measurements", "r²SCAN": 403.56, "HSE06": 403.59, "PBEsol": 403.71}, {"member": "HfCp(NMe2)3", "note": "1s of N in HfCp(NMe2)3, bonded to 2 C and Hf, and to Al of the surface; its own record has a doubt; its sort is unchecked against measurements", "r²SCAN": 403.73, "HSE06": 403.79, "PBEsol": 403.89}, {"member": "Hf(NEtMe)4", "note": "1s of N in Hf(NEtMe)4, bonded to 2 C and Hf, and to Al of the surface; its own record has a doubt; its sort is unchecked against measurements", "r²SCAN": 403.48, "HSE06": 403.5, "PBEsol": 403.65}], "agreement": {"margin": 0.1, "all methods": {"on_each_member's_sign": {"agree": 3, "disagree": 0}, "on_each_pair's_order": {"agree": 2, "disagree": 0, "too_close_to_tell": 1}}, "HSE06 against r²SCAN": {"on_each_member's_sign": {"agree": 3, "disagree": 0}, "on_each_pair's_order": {"agree": 2, "disagree": 0, "too_close_to_tell": 1}, "mean_difference": 0.0367, "mean_absolute_difference_as_percent_of_the_mean_size": 0.0, "mean_absolute_difference_in_changes_between_members_as_percent_of_their_mean_size": 16.0}, "PBEsol against r²SCAN": {"on_each_member's_sign": {"agree": 3, "disagree": 0}, "on_each_pair's_order": {"agree": 2, "disagree": 0, "too_close_to_tell": 1}, "mean_difference": 0.16, "mean_absolute_difference_as_percent_of_the_mean_size": 0.0, "mean_absolute_difference_in_changes_between_members_as_percent_of_their_mean_size": 8.0}}}, {"quantity": "C 1s binding energy from the clean face's vacuum level, in eV", "methods_and_checks": ["Plane-wave PAW DFT in VASP 6.6.1, as the difference of total energies with and without a core hole, corrected on a surface for the hole's periodic images. Each functional takes the same structure, which r²SCAN+rVV10 in our DFT code relaxed, mostly from a learned potential's proposal. Each element's binding energies are tied to one measured line, so the functionals' agreement on their size shows little, and it's their changes between members that test them. The runs have a frozen core, and on our test molecules r²SCAN's 2p shifts of Al, Si, P and S were on average 6 to 7% larger than all-electron PySCF's, by up to 0.6 eV, and some metals' were off by as large a share or more. A small shift whose initial- and final-state parts nearly cancel can be off by a larger one. A member with unlike atoms of an element gives the sort that its note names. Unless the quantity names an element, that atom can be of another element from one member to the next, as the one that binds comes first. Outside metals each face has its own zero, its vacuum level, so a change of binding energy between faces includes that of their potentials, and spectra wouldn't show it as it stands. Members can differ in their site and coverage, and their own records have the known errors."], "members": [{"member": "Hf(NMe2)4", "note": "1s of C in Hf(NMe2)4, bonded to 3 H and N; its own record has a doubt; its sort is unchecked against measurements", "r²SCAN": 291.04, "HSE06": 291.03, "PBEsol": 291.03}, {"member": "HfCp(NMe2)3", "note": "1s of C in HfCp(NMe2)3, bonded to H and 2 C, and to Al of the surface; its own record has a doubt; its sort is unchecked against measurements", "r²SCAN": 289.42, "HSE06": 289.44, "PBEsol": 289.53}, {"member": "Hf(NEtMe)4", "note": "1s of C in Hf(NEtMe)4, bonded to 3 H and N; the mean of 1 at 290.20 and 3 at 290.82 in r²SCAN; its own record has a doubt; its sort is unchecked against measurements", "r²SCAN": 290.67, "HSE06": 290.66, "PBEsol": 290.63}], "agreement": {"margin": 0.1, "all methods": {"on_each_member's_sign": {"agree": 3, "disagree": 0}, "on_each_pair's_order": {"agree": 3, "disagree": 0}}, "HSE06 against r²SCAN": {"on_each_member's_sign": {"agree": 3, "disagree": 0}, "on_each_pair's_order": {"agree": 3, "disagree": 0}, "mean_difference": 0.0, "mean_absolute_difference_as_percent_of_the_mean_size": 0.0, "mean_absolute_difference_in_changes_between_members_as_percent_of_their_mean_size": 1.9}, "PBEsol against r²SCAN": {"on_each_member's_sign": {"agree": 3, "disagree": 0}, "on_each_pair's_order": {"agree": 3, "disagree": 0}, "mean_difference": 0.02, "mean_absolute_difference_as_percent_of_the_mean_size": 0.0, "mean_absolute_difference_in_changes_between_members_as_percent_of_their_mean_size": 9.3}}}]}